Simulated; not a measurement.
{"material": "amorphous Ba₀.₈La₀.₂O₁.₁ on 4H-SiC", "family": "amorphous insulators on GaN and silicon carbide", "design": {"channel": "4H-SiC", "host": "Ba", "guest": "La", "share": 0.2, "nitrogen": 0}, "what": "one periodic stack of amorphous Ba₀.₈La₀.₂O₁.₁ and 4H-SiC(0001), with two interfaces", "formula": "Ba32La8C120H24O56Si120", "method": "Quenched from the melt with the learned potential PET-MAD, and partly relaxed in r²SCAN with the channel's inner planes held. The barriers use this stack's line-up, HSE06 edges for the channel, and dielectric-dependent PBE0 edges for the vibrating glass. The channel is two mirrored halves, whose backs are capped with hydrogen and face each other across a gap.", "check_against_measurements": {"summary": "Barriers for holes were compared with 18 photoemission values from three groups, mostly of simple oxides on GaN. A change of insulator within one group's values was 0.63 eV off, against 1.03 eV for predicting no change, but among the metal oxides alone it was hardly better than predicting no change. Barriers for electrons failed the same check (1.6 eV off, no better than no change), and oxynitrides, the interface's own dipole and the other properties are unchecked.", "properties": {"barrier for holes": {"bar": "missed, with an error in a change of 0.63 eV, where 0.5 was allowed and predicting no change gives 1.03", "least_change_taken_as_resolved": "0.65 eV"}}, "failed": {"barrier for electrons": "an error in a change of 1.63 eV, against a bar of 0.50 and 1.60 for predicting no change"}}, "known_limit": "Against 12 measured cases on GaN and SiC, ten of this method's conduction edges were within about 0.8 eV, as often high as low. MgO's was about 3 eV too low, and that of an oxide of Al and Ti 1.5 eV too high. So a change in the barrier for electrons between insulators was no better than predicting none.", "caveats": ["By our own rule, a cell is partly crystallised if its cations' strongest Bragg peak is over half a perfect crystal's. Glassy ones have 0.15 to 0.4 of it, and some lie between.", "The hybrid's gaps of these glasses can miss those of real films by about 2 eV either way. Silica's is 9.9 eV against a measured 8.9 (Afanas'ev and Stesmans, 2000), and MgO's barriers on GaN are 2.3 eV for holes and 0.1 for electrons, against a measured 1.2 and 2.8 (Supardan and colleagues, 2019)."], "quench_ps": 13.8, "partly_crystallised": false, "strongest_bragg_peak_of_the_cations": 0.303, "barriers_ev": {"electrons": -1.14, "holes": 2.207}, "r2scan_gap_at_one_k_point_ev": 0.858, "largest_force_left_ev_angstrom": 0.085, "structure_from_learned_potential": {"lattice_angstrom": [[9.228, 5.328, 0.0], [-9.228, 5.328, 0.0], [0.0, 0.0, 53.456]], "sites_fractional": [["Si", 0.9983, 0.5077, 0.5129], ["Si", 0.1682, 0.8346, 0.5014], ["Si", 0.0126, 0.0033, 0.5132], ["Si", 0.1664, 0.3327, 0.5141], ["Si", 0.3307, 0.6675, 0.514], ["Si", 0.3379, 0.1686, 0.5139], ["Si", 0.4999, 0.5022, 0.5155], ["Si", 0.6699, 0.8349, 0.5144], ["Si", 0.4984, 0.9941, 0.514], ["Si", 0.6693, 0.3387, 0.5136], ["Si", 0.8362, 0.6704, 0.513], ["Si", 0.8326, 0.171, 0.5146], ["C", 0.1677, 0.667, 0.4994], ["C", 0.3365, 0.002, 0.5006], ["C", 0.1727, 0.1703, 0.501], ["C", 0.3332, 0.5012, 0.5023], ["C", 0.5008, 0.8318, 0.5015], ["C", 0.5014, 0.3364, 0.5019], ["C", 0.6672, 0.6675, 0.5019], ["C", 0.8396, 0.0039, 0.5027], ["C", 0.664, 0.1661, 0.502], ["C", 0.8326, 0.503, 0.5004], ["C", 0.0007, 0.8345, 0.4992], ["C", 0.0003, 0.3375, 0.5022], ["Si", 0.1668, 0.6648, 0.4643], ["Si", 0.3358, 0.0024, 0.4647], ["Si", 0.1679, 0.1683, 0.4659], ["Si", 0.334, 0.5001, 0.4665], ["Si", 0.5009, 0.8329, 0.4662], ["Si", 0.5002, 0.3348, 0.4664], ["Si", 0.6657, 0.6659, 0.4664], ["Si", 0.8344, 0.0012, 0.4666], ["Si", 0.6666, 0.1664, 0.4664], ["Si", 0.8322, 0.4997, 0.4657], ["Si", 0.9981, 0.8333, 0.4642], ["Si", 0.9995, 0.3334, 0.4664], ["C", 0.1667, 0.5, 0.4539], ["C", 0.3333, 0.8333, 0.4539], ["C", 0.1667, 1.0, 0.4539], ["C", 0.3333, 0.3333, 0.4539], ["C", 0.5, 0.6667, 0.4539], ["C", 0.5, 0.1667, 0.4539], ["C", 0.6667, 0.5, 0.4539], ["C", 0.8333, 0.8333, 0.4539], ["C", 0.6667, 1.0, 0.4539], ["C", 0.8333, 0.3333, 0.4539], ["C", 0.0, 0.6667, 0.4539], ["C", 0.0, 0.1667, 0.4539], ["Si", 0.1667, 0.5, 0.4184], ["Si", 0.3333, 0.8333, 0.4184], ["Si", 0.1667, 1.0, 0.4184], ["Si", 0.3333, 0.3333, 0.4184], ["Si", 0.5, 0.6667, 0.4184], ["Si", 0.5, 0.1667, 0.4184], ["Si", 0.6667, 0.5, 0.4184], ["Si", 0.8333, 0.8333, 0.4184], ["Si", 0.6667, 1.0, 0.4184], ["Si", 0.8333, 0.3333, 0.4184], ["Si", 0.0, 0.6667, 0.4184], ["Si", 0.0, 0.1667, 0.4184], ["C", 0.1667, 0.6667, 0.4067], ["C", 0.3333, 0.0, 0.4067], ["C", 0.1667, 0.1667, 0.4067], ["C", 0.3333, 0.5, 0.4067], ["C", 0.5, 0.8333, 0.4067], ["C", 0.5, 0.3333, 0.4067], ["C", 0.6667, 0.6667, 0.4067], ["C", 0.8333, 0.0, 0.4067], ["C", 0.6667, 0.1667, 0.4067], ["C", 0.8333, 0.5, 0.4067], ["C", 0.0, 0.8333, 0.4067], ["C", 0.0, 0.3333, 0.4067], ["Si", 0.1667, 0.6667, 0.3713], ["Si", 0.3333, 0.0, 0.3713], ["Si", 0.1667, 0.1667, 0.3713], ["Si", 0.3333, 0.5, 0.3713], ["Si", 0.5, 0.8333, 0.3713], ["Si", 0.5, 0.3333, 0.3713], ["Si", 0.6667, 0.6667, 0.3713], ["Si", 0.8333, 0.0, 0.3713], ["Si", 0.6667, 0.1667, 0.3713], ["Si", 0.8333, 0.5, 0.3713], ["Si", 0.0, 0.8333, 0.3713], ["Si", 0.0, 0.3333, 0.3713], ["C", 1.0, 0.5, 0.3597], ["C", 0.1667, 0.8333, 0.3597], ["C", 0.0, 0.0, 0.3597], ["C", 0.1667, 0.3333, 0.3597], ["C", 0.3333, 0.6667, 0.3597], ["C", 0.3333, 0.1667, 0.3597], ["C", 0.5, 0.5, 0.3597], ["C", 0.6667, 0.8333, 0.3597], ["C", 0.5, 1.0, 0.3597], ["C", 0.6667, 0.3333, 0.3597], ["C", 0.8333, 0.6667, 0.3597], ["C", 0.8333, 0.1667, 0.3597], ["Si", 1.0, 0.5, 0.3242], ["Si", 0.1667, 0.8333, 0.3242], ["Si", 0.0, 0.0, 0.3242], ["Si", 0.1667, 0.3333, 0.3242], ["Si", 0.3333, 0.6667, 0.3242], ["Si", 0.3333, 0.1667, 0.3242], ["Si", 0.5, 0.5, 0.3242], ["Si", 0.6667, 0.8333, 0.3242], ["Si", 0.5, 1.0, 0.3242], ["Si", 0.6667, 0.3333, 0.3242], ["Si", 0.8333, 0.6667, 0.3242], ["Si", 0.8333, 0.1667, 0.3242], ["C", 0.1667, 0.6667, 0.3124], ["C", 0.3333, 0.0, 0.3124], ["C", 0.1667, 0.1667, 0.3124], ["C", 0.3333, 0.5, 0.3124], ["C", 0.5, 0.8333, 0.3124], ["C", 0.5, 0.3333, 0.3124], ["C", 0.6667, 0.6667, 0.3124], ["C", 0.8333, 0.0, 0.3124], ["C", 0.6667, 0.1667, 0.3124], ["C", 0.8333, 0.5, 0.3124], ["C", 0.0, 0.8333, 0.3124], ["C", 0.0, 0.3333, 0.3124], ["H", 0.1667, 0.6667, 0.2924], ["H", 0.3333, 0.0, 0.2924], ["H", 0.1667, 0.1667, 0.2924], ["H", 0.3333, 0.5, 0.2924], ["H", 0.5, 0.8333, 0.2924], ["H", 0.5, 0.3333, 0.2924], ["H", 0.6667, 0.6667, 0.2924], ["H", 0.8333, 0.0, 0.2924], ["H", 0.6667, 0.1667, 0.2924], ["H", 0.8333, 0.5, 0.2924], ["H", 0.0, 0.8333, 0.2924], ["H", 0.0, 0.3333, 0.2924], ["Si", 0.9966, 0.5, 0.9992], ["Si", 0.1631, 0.8263, 0.9993], ["Si", 0.0017, 0.0012, 0.9994], ["Si", 0.1686, 0.335, 0.9977], ["Si", 0.3357, 0.6677, 0.9993], ["Si", 0.333, 0.169, 0.9986], ["Si", 0.5021, 0.5037, 0.9999], ["Si", 0.6748, 0.8383, 0.9996], ["Si", 0.5001, 0.001, 0.9974], ["Si", 0.6631, 0.3393, 0.9989], ["Si", 0.8331, 0.6666, 0.0116], ["Si", 0.8344, 0.169, 0.998], ["C", 0.1665, 0.6643, 0.0117], ["C", 0.3315, 0.9984, 0.0102], ["C", 0.1668, 0.1681, 0.0111], ["C", 0.3341, 0.5008, 0.0113], ["C", 0.504, 0.8361, 0.0107], ["C", 0.4981, 0.3351, 0.0118], ["C", 0.6669, 0.6692, 0.0131], ["C", 0.8367, 0.004, 0.0116], ["C", 0.666, 0.17, 0.0101], ["C", 0.8319, 0.4987, 0.0131], ["C", 0.0012, 0.8344, 0.0128], ["C", 0.0009, 0.3348, 0.0106], ["Si", 0.1674, 0.6661, 0.0467], ["Si", 0.3338, 0.9998, 0.0461], ["Si", 0.1668, 0.1678, 0.0464], ["Si", 0.3324, 0.4992, 0.0466], ["Si", 0.5008, 0.8347, 0.0463], ["Si", 0.4987, 0.3327, 0.0468], ["Si", 0.6648, 0.6671, 0.0484], ["Si", 0.834, 0.0019, 0.0467], ["Si", 0.6659, 0.1666, 0.046], ["Si", 0.833, 0.4977, 0.0483], ["Si", 0.0022, 0.8355, 0.0483], ["Si", 0.0008, 0.3334, 0.0462], ["C", 0.1667, 0.5, 0.0588], ["C", 0.3333, 0.8333, 0.0588], ["C", 0.1667, 1.0, 0.0588], ["C", 0.3333, 0.3333, 0.0588], ["C", 0.5, 0.6667, 0.0588], ["C", 0.5, 0.1667, 0.0588], ["C", 0.6667, 0.5, 0.0588], ["C", 0.8333, 0.8333, 0.0588], ["C", 0.6667, 1.0, 0.0588], ["C", 0.8333, 0.3333, 0.0588], ["C", 0.0, 0.6667, 0.0588], ["C", 0.0, 0.1667, 0.0588], ["Si", 0.1667, 0.5, 0.0942], ["Si", 0.3333, 0.8333, 0.0942], ["Si", 0.1667, 1.0, 0.0942], ["Si", 0.3333, 0.3333, 0.0942], ["Si", 0.5, 0.6667, 0.0942], ["Si", 0.5, 0.1667, 0.0942], ["Si", 0.6667, 0.5, 0.0942], ["Si", 0.8333, 0.8333, 0.0942], ["Si", 0.6667, 1.0, 0.0942], ["Si", 0.8333, 0.3333, 0.0942], ["Si", 0.0, 0.6667, 0.0942], ["Si", 0.0, 0.1667, 0.0942], ["C", 0.1667, 0.6667, 0.106], ["C", 0.3333, 0.0, 0.106], ["C", 0.1667, 0.1667, 0.106], ["C", 0.3333, 0.5, 0.106], ["C", 0.5, 0.8333, 0.106], ["C", 0.5, 0.3333, 0.106], ["C", 0.6667, 0.6667, 0.106], ["C", 0.8333, 0.0, 0.106], ["C", 0.6667, 0.1667, 0.106], ["C", 0.8333, 0.5, 0.106], ["C", 0.0, 0.8333, 0.106], ["C", 0.0, 0.3333, 0.106], ["Si", 0.1667, 0.6667, 0.1413], ["Si", 0.3333, 0.0, 0.1413], ["Si", 0.1667, 0.1667, 0.1413], ["Si", 0.3333, 0.5, 0.1413], ["Si", 0.5, 0.8333, 0.1413], ["Si", 0.5, 0.3333, 0.1413], ["Si", 0.6667, 0.6667, 0.1413], ["Si", 0.8333, 0.0, 0.1413], ["Si", 0.6667, 0.1667, 0.1413], ["Si", 0.8333, 0.5, 0.1413], ["Si", 0.0, 0.8333, 0.1413], ["Si", 0.0, 0.3333, 0.1413], ["C", 1.0, 0.5, 0.153], ["C", 0.1667, 0.8333, 0.153], ["C", 0.0, 0.0, 0.153], ["C", 0.1667, 0.3333, 0.153], ["C", 0.3333, 0.6667, 0.153], ["C", 0.3333, 0.1667, 0.153], ["C", 0.5, 0.5, 0.153], ["C", 0.6667, 0.8333, 0.153], ["C", 0.5, 1.0, 0.153], ["C", 0.6667, 0.3333, 0.153], ["C", 0.8333, 0.6667, 0.153], ["C", 0.8333, 0.1667, 0.153], ["Si", 1.0, 0.5, 0.1884], ["Si", 0.1667, 0.8333, 0.1884], ["Si", 0.0, 0.0, 0.1884], ["Si", 0.1667, 0.3333, 0.1884], ["Si", 0.3333, 0.6667, 0.1884], ["Si", 0.3333, 0.1667, 0.1884], ["Si", 0.5, 0.5, 0.1884], ["Si", 0.6667, 0.8333, 0.1884], ["Si", 0.5, 1.0, 0.1884], ["Si", 0.6667, 0.3333, 0.1884], ["Si", 0.8333, 0.6667, 0.1884], ["Si", 0.8333, 0.1667, 0.1884], ["C", 0.1667, 0.6667, 0.2002], ["C", 0.3333, 0.0, 0.2002], ["C", 0.1667, 0.1667, 0.2002], ["C", 0.3333, 0.5, 0.2002], ["C", 0.5, 0.8333, 0.2002], ["C", 0.5, 0.3333, 0.2002], ["C", 0.6667, 0.6667, 0.2002], ["C", 0.8333, 0.0, 0.2002], ["C", 0.6667, 0.1667, 0.2002], ["C", 0.8333, 0.5, 0.2002], ["C", 0.0, 0.8333, 0.2002], ["C", 0.0, 0.3333, 0.2002], ["H", 0.1667, 0.6667, 0.2202], ["H", 0.3333, 0.0, 0.2202], ["H", 0.1667, 0.1667, 0.2202], ["H", 0.3333, 0.5, 0.2202], ["H", 0.5, 0.8333, 0.2202], ["H", 0.5, 0.3333, 0.2202], ["H", 0.6667, 0.6667, 0.2202], ["H", 0.8333, 0.0, 0.2202], ["H", 0.6667, 0.1667, 0.2202], ["H", 0.8333, 0.5, 0.2202], ["H", 0.0, 0.8333, 0.2202], ["H", 0.0, 0.3333, 0.2202], ["Ba", 0.1448, 0.5279, 0.9395], ["Ba", 0.8332, 0.4057, 0.6367], ["O", 0.7964, 0.2078, 0.6037], ["O", 0.0001, 0.5644, 0.7386], ["O", 0.3396, 0.6708, 0.969], ["La", 0.4521, 0.5672, 0.7457], ["O", 0.6795, 0.3514, 0.544], ["Ba", 0.1233, 0.8047, 0.8766], ["O", 0.6953, 0.8304, 0.9698], ["O", 0.5238, 0.2927, 0.5952], ["O", 0.454, 0.225, 0.9141], ["O", 0.7049, 0.9729, 0.9094], ["O", 0.8755, 0.6978, 0.8625], ["O", 0.2748, 0.6182, 0.7702], ["O", 0.8238, 0.1788, 0.5451], ["O", 0.3501, 0.1563, 0.5439], ["O", 0.4418, 0.7208, 0.7174], ["O", 0.1104, 0.3054, 0.7964], ["Ba", 0.0305, 0.406, 0.574], ["Ba", 0.1993, 0.8638, 0.8124], ["O", 0.2075, 0.0319, 0.8488], ["Ba", 0.2661, 0.9733, 0.9373], ["Ba", 0.3467, 0.5601, 0.8134], ["O", 0.9736, 0.8831, 0.7991], ["O", 0.4382, 0.9149, 0.6174], ["Ba", 0.4019, 0.1294, 0.6318], ["O", 0.5808, 0.6179, 0.7813], ["Ba", 0.1568, 0.1075, 0.7646], ["O", 0.9518, 0.3093, 0.6707], ["O", 0.2349, 0.3704, 0.906], ["O", 0.3288, 0.7363, 0.8503], ["O", 0.0166, 0.6643, 0.6026], ["Ba", 0.2229, 0.6787, 0.6275], ["Ba", 0.5674, 0.9633, 0.8679], ["O", 0.9741, 0.8569, 0.9142], ["O", 0.6397, 0.5624, 0.719], ["O", 0.2044, 0.111, 0.669], ["Ba", 0.1571, 0.2928, 0.6379], ["Ba", 0.6748, 0.216, 0.9379], ["O", 0.0065, 0.9378, 0.7309], ["O", 0.1647, 0.1074, 0.6055], ["Ba", 0.0048, 0.0736, 0.8295], ["La", 0.0657, 0.4135, 0.7629], ["Ba", 0.1804, 0.5349, 0.6936], ["La", 0.6113, 0.1646, 0.5711], ["La", 0.5335, 0.8132, 0.9394], ["La", 0.3557, 0.5881, 0.8832], ["Ba", 0.9717, 0.8617, 0.6258], ["Ba", 0.9684, 0.1225, 0.6969], ["Ba", 0.8848, 0.0154, 0.5708], ["O", 0.2909, 0.9797, 0.7733], ["Ba", 0.8549, 0.7017, 0.9543], ["O", 0.6674, 0.3693, 0.9694], ["Ba", 0.054, 0.8675, 0.6881], ["O", 0.1614, 0.3181, 0.5445], ["O", 0.0067, 0.5447, 0.5421], ["O", 0.1318, 0.8023, 0.9698], ["O", 0.7468, 0.9024, 0.8522], ["O", 0.8625, 0.6967, 0.5425], ["Ba", 0.477, 0.7154, 0.5766], ["La", 0.4027, 0.3765, 0.9387], ["Ba", 0.1415, 0.8165, 0.5596], ["O", 0.8349, 0.1653, 0.9677], ["O", 0.848, 0.9079, 0.6689], ["O", 0.4955, 0.5007, 0.5463], ["Ba", 0.2805, 0.8116, 0.7419], ["O", 0.1952, 0.3588, 0.7345], ["O", 0.9696, 0.4999, 0.9697], ["O", 0.3342, 0.7648, 0.9105], ["O", 0.7458, 0.8244, 0.6065], ["O", 0.5478, 0.6317, 0.9127], ["O", 0.3371, 0.1792, 0.9683], ["O", 0.1762, 0.3383, 0.967], ["La", 0.7706, 0.7863, 0.8891], ["O", 0.2626, 0.4693, 0.6014], ["Ba", 0.9742, 0.1104, 0.9353], ["Ba", 0.7201, 0.5583, 0.5767], ["O", 0.3045, 0.6694, 0.5436], ["O", 0.4594, 0.5152, 0.8528], ["O", 0.0028, 0.9795, 0.9697], ["Ba", 0.6953, 0.9907, 0.6321], ["Ba", 0.7272, 0.686, 0.8244], ["Ba", 0.8526, 0.7138, 0.7557], ["O", 0.5241, 0.5297, 0.9702], ["O", 0.6711, 0.8366, 0.5446], ["O", 0.046, 0.9934, 0.5424], ["O", 0.4783, 0.9786, 0.5442], ["Ba", 0.5988, 0.6983, 0.6827], ["O", 0.4988, 0.9977, 0.9666], ["La", 0.3124, 0.2867, 0.5742], ["O", 0.038, 0.6448, 0.6679], ["Ba", 0.4095, 0.3099, 0.6921], ["Ba", 0.377, 0.2639, 0.8718], ["Ba", 0.8145, 0.4605, 0.6991], ["O", 0.6149, 0.3282, 0.6659], ["O", 0.3432, 0.4768, 0.67]]}, "structure_after_r2scan": {"lattice_angstrom": [[9.228, 5.328, 0.0], [-9.228, 5.328, 0.0], [0.0, 0.0, 53.456]], "sites_fractional": [["Si", 0.9964, 0.505, 0.5126], ["Si", 0.167, 0.8334, 0.5024], ["Si", 0.0117, 0.0031, 0.5135], ["Si", 0.1648, 0.3325, 0.5139], ["Si", 0.3289, 0.6663, 0.5135], ["Si", 0.3375, 0.1662, 0.5127], ["Si", 0.4962, 0.498, 0.5152], ["Si", 0.6645, 0.83, 0.5142], ["Si", 0.4962, 0.9915, 0.5132], ["Si", 0.668, 0.3369, 0.5131], ["Si", 0.8334, 0.6682, 0.5131], ["Si", 0.8301, 0.1675, 0.5143], ["C", 0.1656, 0.6658, 0.4994], ["C", 0.3351, 1.0, 0.5], ["C", 0.1714, 0.1695, 0.501], ["C", 0.3314, 0.4999, 0.5021], ["C", 0.4989, 0.8299, 0.5011], ["C", 0.5005, 0.3347, 0.5015], ["C", 0.6645, 0.6644, 0.502], ["C", 0.8368, 0.0005, 0.5031], ["C", 0.6627, 0.1646, 0.5018], ["C", 0.8314, 0.5017, 0.5004], ["C", 0.9995, 0.8336, 0.4998], ["C", 0.9982, 0.335, 0.5021], ["Si", 0.1665, 0.6651, 0.4643], ["Si", 0.3351, 0.0013, 0.4644], ["Si", 0.1676, 0.1681, 0.4659], ["Si", 0.3337, 0.5, 0.4664], ["Si", 0.5005, 0.8324, 0.466], ["Si", 0.5001, 0.3346, 0.4661], ["Si", 0.6652, 0.6651, 0.4664], ["Si", 0.8342, 0.0005, 0.4668], ["Si", 0.6662, 0.166, 0.4662], ["Si", 0.832, 0.4996, 0.4656], ["Si", 0.9983, 0.8331, 0.4644], ["Si", 0.9991, 0.3331, 0.4664], ["C", 0.1667, 0.5, 0.4539], ["C", 0.3333, 0.8333, 0.4539], ["C", 0.1667, 1.0, 0.4539], ["C", 0.3333, 0.3333, 0.4539], ["C", 0.5, 0.6667, 0.4539], ["C", 0.5, 0.1667, 0.4539], ["C", 0.6667, 0.5, 0.4539], ["C", 0.8333, 0.8333, 0.4539], ["C", 0.6667, 1.0, 0.4539], ["C", 0.8333, 0.3333, 0.4539], ["C", 0.0, 0.6667, 0.4539], ["C", 0.0, 0.1667, 0.4539], ["Si", 0.1667, 0.5, 0.4184], ["Si", 0.3333, 0.8333, 0.4184], ["Si", 0.1667, 1.0, 0.4184], ["Si", 0.3333, 0.3333, 0.4184], ["Si", 0.5, 0.6667, 0.4184], ["Si", 0.5, 0.1667, 0.4184], ["Si", 0.6667, 0.5, 0.4184], ["Si", 0.8333, 0.8333, 0.4184], ["Si", 0.6667, 1.0, 0.4184], ["Si", 0.8333, 0.3333, 0.4184], ["Si", 0.0, 0.6667, 0.4184], ["Si", 0.0, 0.1667, 0.4184], ["C", 0.1667, 0.6667, 0.4067], ["C", 0.3333, 0.0, 0.4067], ["C", 0.1667, 0.1667, 0.4067], ["C", 0.3333, 0.5, 0.4067], ["C", 0.5, 0.8333, 0.4067], ["C", 0.5, 0.3333, 0.4067], ["C", 0.6667, 0.6667, 0.4067], ["C", 0.8333, 0.0, 0.4067], ["C", 0.6667, 0.1667, 0.4067], ["C", 0.8333, 0.5, 0.4067], ["C", 0.0, 0.8333, 0.4067], ["C", 0.0, 0.3333, 0.4067], ["Si", 0.1667, 0.6667, 0.3713], ["Si", 0.3333, 0.0, 0.3713], ["Si", 0.1667, 0.1667, 0.3713], ["Si", 0.3333, 0.5, 0.3713], ["Si", 0.5, 0.8333, 0.3713], ["Si", 0.5, 0.3333, 0.3713], ["Si", 0.6667, 0.6667, 0.3713], ["Si", 0.8333, 0.0, 0.3713], ["Si", 0.6667, 0.1667, 0.3713], ["Si", 0.8333, 0.5, 0.3713], ["Si", 0.0, 0.8333, 0.3713], ["Si", 0.0, 0.3333, 0.3713], ["C", 1.0, 0.5, 0.3597], ["C", 0.1667, 0.8333, 0.3597], ["C", 0.0, 0.0, 0.3597], ["C", 0.1667, 0.3333, 0.3597], ["C", 0.3333, 0.6667, 0.3597], ["C", 0.3333, 0.1667, 0.3597], ["C", 0.5, 0.5, 0.3597], ["C", 0.6667, 0.8333, 0.3597], ["C", 0.5, 1.0, 0.3597], ["C", 0.6667, 0.3333, 0.3597], ["C", 0.8333, 0.6667, 0.3597], ["C", 0.8333, 0.1667, 0.3597], ["Si", 1.0, 0.5, 0.3242], ["Si", 0.1667, 0.8333, 0.3242], ["Si", 0.0, 0.0, 0.3242], ["Si", 0.1667, 0.3333, 0.3242], ["Si", 0.3333, 0.6667, 0.3242], ["Si", 0.3333, 0.1667, 0.3242], ["Si", 0.5, 0.5, 0.3242], ["Si", 0.6667, 0.8333, 0.3242], ["Si", 0.5, 1.0, 0.3242], ["Si", 0.6667, 0.3333, 0.3242], ["Si", 0.8333, 0.6667, 0.3242], ["Si", 0.8333, 0.1667, 0.3242], ["C", 0.1667, 0.6667, 0.3124], ["C", 0.3333, 0.0, 0.3124], ["C", 0.1667, 0.1667, 0.3124], ["C", 0.3333, 0.5, 0.3124], ["C", 0.5, 0.8333, 0.3124], ["C", 0.5, 0.3333, 0.3124], ["C", 0.6667, 0.6667, 0.3124], ["C", 0.8333, 0.0, 0.3124], ["C", 0.6667, 0.1667, 0.3124], ["C", 0.8333, 0.5, 0.3124], ["C", 0.0, 0.8333, 0.3124], ["C", 0.0, 0.3333, 0.3124], ["H", 0.1667, 0.6667, 0.2924], ["H", 0.3333, 0.0, 0.2924], ["H", 0.1667, 0.1667, 0.2924], ["H", 0.3333, 0.5, 0.2924], ["H", 0.5, 0.8333, 0.2924], ["H", 0.5, 0.3333, 0.2924], ["H", 0.6667, 0.6667, 0.2924], ["H", 0.8333, 0.0, 0.2924], ["H", 0.6667, 0.1667, 0.2924], ["H", 0.8333, 0.5, 0.2924], ["H", 0.0, 0.8333, 0.2924], ["H", 0.0, 0.3333, 0.2924], ["Si", 0.996, 0.4987, 0.9995], ["Si", 0.1624, 0.8249, 0.9998], ["Si", 0.0014, 0.9988, 0.9998], ["Si", 0.1692, 0.3328, 0.9981], ["Si", 0.3326, 0.6654, 0.9997], ["Si", 0.3318, 0.1652, 0.9988], ["Si", 0.5005, 0.5034, 0.9999], ["Si", 0.676, 0.8373, 0.9999], ["Si", 0.5004, 0.9982, 0.9974], ["Si", 0.6616, 0.3381, 0.9986], ["Si", 0.8324, 0.6653, 0.0111], ["Si", 0.8363, 0.1683, 0.9982], ["C", 0.1653, 0.6629, 0.012], ["C", 0.3321, 0.9968, 0.0102], ["C", 0.1669, 0.1661, 0.0112], ["C", 0.3332, 0.4998, 0.0114], ["C", 0.5034, 0.8336, 0.0105], ["C", 0.4968, 0.3339, 0.0114], ["C", 0.6663, 0.6676, 0.013], ["C", 0.837, 0.0033, 0.0117], ["C", 0.6664, 0.169, 0.0095], ["C", 0.8306, 0.4972, 0.0128], ["C", 0.0007, 0.8328, 0.0131], ["C", 0.0017, 0.3341, 0.0106], ["Si", 0.167, 0.6656, 0.0469], ["Si", 0.3338, 0.9993, 0.0462], ["Si", 0.1666, 0.1673, 0.0465], ["Si", 0.3323, 0.499, 0.0466], ["Si", 0.5008, 0.8342, 0.0463], ["Si", 0.4984, 0.3325, 0.0466], ["Si", 0.6648, 0.6667, 0.0484], ["Si", 0.8341, 0.0017, 0.0468], ["Si", 0.6659, 0.1666, 0.0458], ["Si", 0.8327, 0.4976, 0.0483], ["Si", 0.0016, 0.8348, 0.0484], ["Si", 0.0011, 0.3334, 0.0463], ["C", 0.1667, 0.5, 0.0588], ["C", 0.3333, 0.8333, 0.0588], ["C", 0.1667, 1.0, 0.0588], ["C", 0.3333, 0.3333, 0.0588], ["C", 0.5, 0.6667, 0.0588], ["C", 0.5, 0.1667, 0.0588], ["C", 0.6667, 0.5, 0.0588], ["C", 0.8333, 0.8333, 0.0588], ["C", 0.6667, 1.0, 0.0588], ["C", 0.8333, 0.3333, 0.0588], ["C", 0.0, 0.6667, 0.0588], ["C", 0.0, 0.1667, 0.0588], ["Si", 0.1667, 0.5, 0.0942], ["Si", 0.3333, 0.8333, 0.0942], ["Si", 0.1667, 1.0, 0.0942], ["Si", 0.3333, 0.3333, 0.0942], ["Si", 0.5, 0.6667, 0.0942], ["Si", 0.5, 0.1667, 0.0942], ["Si", 0.6667, 0.5, 0.0942], ["Si", 0.8333, 0.8333, 0.0942], ["Si", 0.6667, 1.0, 0.0942], ["Si", 0.8333, 0.3333, 0.0942], ["Si", 0.0, 0.6667, 0.0942], ["Si", 0.0, 0.1667, 0.0942], ["C", 0.1667, 0.6667, 0.106], ["C", 0.3333, 0.0, 0.106], ["C", 0.1667, 0.1667, 0.106], ["C", 0.3333, 0.5, 0.106], ["C", 0.5, 0.8333, 0.106], ["C", 0.5, 0.3333, 0.106], ["C", 0.6667, 0.6667, 0.106], ["C", 0.8333, 0.0, 0.106], ["C", 0.6667, 0.1667, 0.106], ["C", 0.8333, 0.5, 0.106], ["C", 0.0, 0.8333, 0.106], ["C", 0.0, 0.3333, 0.106], ["Si", 0.1667, 0.6667, 0.1413], ["Si", 0.3333, 0.0, 0.1413], ["Si", 0.1667, 0.1667, 0.1413], ["Si", 0.3333, 0.5, 0.1413], ["Si", 0.5, 0.8333, 0.1413], ["Si", 0.5, 0.3333, 0.1413], ["Si", 0.6667, 0.6667, 0.1413], ["Si", 0.8333, 0.0, 0.1413], ["Si", 0.6667, 0.1667, 0.1413], ["Si", 0.8333, 0.5, 0.1413], ["Si", 0.0, 0.8333, 0.1413], ["Si", 0.0, 0.3333, 0.1413], ["C", 1.0, 0.5, 0.153], ["C", 0.1667, 0.8333, 0.153], ["C", 0.0, 0.0, 0.153], ["C", 0.1667, 0.3333, 0.153], ["C", 0.3333, 0.6667, 0.153], ["C", 0.3333, 0.1667, 0.153], ["C", 0.5, 0.5, 0.153], ["C", 0.6667, 0.8333, 0.153], ["C", 0.5, 1.0, 0.153], ["C", 0.6667, 0.3333, 0.153], ["C", 0.8333, 0.6667, 0.153], ["C", 0.8333, 0.1667, 0.153], ["Si", 1.0, 0.5, 0.1884], ["Si", 0.1667, 0.8333, 0.1884], ["Si", 0.0, 0.0, 0.1884], ["Si", 0.1667, 0.3333, 0.1884], ["Si", 0.3333, 0.6667, 0.1884], ["Si", 0.3333, 0.1667, 0.1884], ["Si", 0.5, 0.5, 0.1884], ["Si", 0.6667, 0.8333, 0.1884], ["Si", 0.5, 1.0, 0.1884], ["Si", 0.6667, 0.3333, 0.1884], ["Si", 0.8333, 0.6667, 0.1884], ["Si", 0.8333, 0.1667, 0.1884], ["C", 0.1667, 0.6667, 0.2002], ["C", 0.3333, 0.0, 0.2002], ["C", 0.1667, 0.1667, 0.2002], ["C", 0.3333, 0.5, 0.2002], ["C", 0.5, 0.8333, 0.2002], ["C", 0.5, 0.3333, 0.2002], ["C", 0.6667, 0.6667, 0.2002], ["C", 0.8333, 0.0, 0.2002], ["C", 0.6667, 0.1667, 0.2002], ["C", 0.8333, 0.5, 0.2002], ["C", 0.0, 0.8333, 0.2002], ["C", 0.0, 0.3333, 0.2002], ["H", 0.1667, 0.6667, 0.2202], ["H", 0.3333, 0.0, 0.2202], ["H", 0.1667, 0.1667, 0.2202], ["H", 0.3333, 0.5, 0.2202], ["H", 0.5, 0.8333, 0.2202], ["H", 0.5, 0.3333, 0.2202], ["H", 0.6667, 0.6667, 0.2202], ["H", 0.8333, 0.0, 0.2202], ["H", 0.6667, 0.1667, 0.2202], ["H", 0.8333, 0.5, 0.2202], ["H", 0.0, 0.8333, 0.2202], ["H", 0.0, 0.3333, 0.2202], ["Ba", 0.1381, 0.5079, 0.9409], ["Ba", 0.7967, 0.3566, 0.639], ["O", 0.768, 0.1739, 0.6036], ["O", 0.925, 0.4807, 0.7431], ["O", 0.3288, 0.6657, 0.9691], ["La", 0.3853, 0.5012, 0.748], ["O", 0.6777, 0.3485, 0.5437], ["Ba", 0.0938, 0.7553, 0.8785], ["O", 0.7007, 0.8313, 0.9699], ["O", 0.497, 0.2679, 0.5948], ["O", 0.456, 0.206, 0.9137], ["O", 0.6968, 0.9543, 0.9105], ["O", 0.8449, 0.6651, 0.8632], ["O", 0.2037, 0.5411, 0.7724], ["O", 0.8183, 0.1711, 0.5448], ["O", 0.3527, 0.1511, 0.5428], ["O", 0.3686, 0.6531, 0.7201], ["O", 0.0498, 0.2309, 0.7993], ["Ba", 0.0082, 0.3874, 0.5736], ["Ba", 0.154, 0.8011, 0.815], ["O", 0.1722, 0.9769, 0.8497], ["Ba", 0.2736, 0.9583, 0.938], ["Ba", 0.2789, 0.4879, 0.8159], ["O", 0.9236, 0.8208, 0.7992], ["O", 0.408, 0.8762, 0.6216], ["Ba", 0.3726, 0.0927, 0.6305], ["O", 0.5203, 0.5565, 0.7829], ["Ba", 0.103, 0.0351, 0.767], ["O", 0.9175, 0.237, 0.6665], ["O", 0.2247, 0.3368, 0.9066], ["O", 0.2642, 0.6602, 0.8512], ["O", 0.9914, 0.6385, 0.6038], ["Ba", 0.1915, 0.6407, 0.6294], ["Ba", 0.5306, 0.9267, 0.8743], ["O", 0.9717, 0.8348, 0.9141], ["O", 0.5723, 0.4959, 0.7207], ["O", 0.1485, 0.0453, 0.6694], ["Ba", 0.1309, 0.2569, 0.6361], ["Ba", 0.6804, 0.2093, 0.9392], ["O", 0.9691, 0.8555, 0.7331], ["O", 0.1405, 0.0737, 0.604], ["Ba", 0.9571, 0.0061, 0.8316], ["La", 0.001, 0.3342, 0.7653], ["Ba", 0.1155, 0.455, 0.6955], ["La", 0.6004, 0.156, 0.5693], ["La", 0.5278, 0.7903, 0.9416], ["La", 0.3396, 0.5531, 0.884], ["Ba", 0.9454, 0.8309, 0.6259], ["Ba", 0.9333, 0.0631, 0.695], ["Ba", 0.8625, 0.9928, 0.5703], ["O", 0.2456, 0.9151, 0.7754], ["Ba", 0.863, 0.6942, 0.9558], ["O", 0.6615, 0.3671, 0.9687], ["Ba", 0.9973, 0.7961, 0.689], ["O", 0.1576, 0.3197, 0.5444], ["O", 0.0021, 0.5383, 0.542], ["O", 0.1309, 0.7985, 0.9703], ["O", 0.693, 0.8469, 0.8546], ["O", 0.8564, 0.6931, 0.543], ["Ba", 0.4572, 0.6875, 0.576], ["La", 0.4072, 0.3604, 0.9404], ["Ba", 0.1222, 0.7964, 0.5602], ["O", 0.8429, 0.1672, 0.9678], ["O", 0.7948, 0.8381, 0.6708], ["O", 0.4862, 0.489, 0.546], ["Ba", 0.1969, 0.7311, 0.7443], ["O", 0.1302, 0.2861, 0.7361], ["O", 0.9678, 0.4974, 0.9697], ["O", 0.3388, 0.7532, 0.9088], ["O", 0.7255, 0.7986, 0.6056], ["O", 0.5372, 0.6113, 0.9126], ["O", 0.3348, 0.1683, 0.9683], ["O", 0.1795, 0.3339, 0.9673], ["La", 0.7595, 0.7679, 0.8914], ["O", 0.2288, 0.4581, 0.6041], ["Ba", 0.974, 0.0981, 0.9364], ["Ba", 0.7038, 0.5424, 0.5761], ["O", 0.3001, 0.6673, 0.5431], ["O", 0.4182, 0.4584, 0.8527], ["O", 0.0045, 0.974, 0.9701], ["Ba", 0.6699, 0.9559, 0.6329], ["Ba", 0.6671, 0.6273, 0.8282], ["Ba", 0.7898, 0.6454, 0.7596], ["O", 0.518, 0.5313, 0.9699], ["O", 0.6558, 0.8231, 0.5444], ["O", 0.0467, 0.9979, 0.543], ["O", 0.4744, 0.9724, 0.5434], ["Ba", 0.5374, 0.6432, 0.6855], ["O", 0.5006, 0.9908, 0.9664], ["La", 0.288, 0.2543, 0.5719], ["O", 0.9689, 0.5615, 0.6737], ["Ba", 0.357, 0.243, 0.6931], ["Ba", 0.3361, 0.2152, 0.8742], ["Ba", 0.7485, 0.4035, 0.7036], ["O", 0.569, 0.2662, 0.6683], ["O", 0.2973, 0.4168, 0.6727]]}, "definitions": "The barrier for holes is the channel's valence edge less the insulator's, and that for electrons is the insulator's conduction edge less the channel's. By our own rule, the glass's valence edge passes over one filled level for every 20 anions, which in oxides usually puts it 0.2 to 0.7 eV under the highest, and with nitrogen can put it further. Its conduction edge passes over up to as many empty levels that are spread over fewer than ten atoms.", "run_times": ["r²SCAN and HSE06 on the channel's crystal (8 atoms): 8 s on 16 vCPUs (Intel Xeon).", "melt, quench and vibrations of the glass with PET-MAD, 6 runs (84 atoms): 1,101 to 1,841 s each on 4 vCPUs (AMD EPYC).", "r²SCAN relaxation of the glass in the DFT code, 6 runs (84 atoms): 346 to 811 s each on 16 vCPUs (AMD EPYC, Intel Xeon).", "levels of the glass in the DFT code, once with HSE06 and twice with dielectric-dependent PBE0, 6 runs (84 atoms): 245 to 793 s each on 16 vCPUs (AMD EPYC, Intel Xeon).", "melt and quench of the insulator on the channel with PET-MAD, 10 runs (264 atoms): 775 to 1,111 s each on 16 vCPUs (AMD EPYC).", "r²SCAN relaxation of the stack in the DFT code, 10 runs (360 atoms): 279 to 1,041 s each on 16 vCPUs (Intel Xeon)."]}